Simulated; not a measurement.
{"series": "Knocking atoms off Si(100)-(2×1), with one H on each dimer atom, then modified (added HCl: 3 in the cell, or 2.5 per nm²), along the normal", "what_changes": "the kicked atoms", "about": "These values are gathered from the members' own records, and the series may have further members that aren't given here. A pair of members is compared in the methods that have both. The methods disagree on it if two put it in opposite orders, each by more than any stated margin, and it's otherwise too close to tell if one is within that margin. Signs are counted likewise. A percentage is null where the mean size is within the margin. Agreement between methods doesn't show that they're right.", "quantities": [{"quantity": "the least kick that takes it off, in eV", "methods_and_checks": ["Molecular dynamics in r²SCAN in VASP, on few k-points, with each threshold found to within 3%. Where surfaces are compared, each has one site, chosen for its few bonds to the host, and beside a foreign atom if any is. It needn't be the easiest site. A group's atoms all get the same velocity, and the threshold for a recoil of just one of them could be quite different. A sample was searched again in other functionals. Three thresholds in r²SCAN were checked against electron-beam damage. A threshold's largest part is the energy to free an atom, which was checked by 24 elements' cohesive energies, without zero-point or spin–orbit terms. In r²SCAN those are a mean of 0.36 eV (6%) off, and the differences between elements 0.51 eV (25%), of which 94% have the right sign. The three thresholds meet the marks that were set beforehand, but those differences miss theirs, of 20%, so a comparison between elemental solids is rough."], "members": [{"member": "Cl from atom 82, with 1 bond to Si", "note": "Cl₂(SiH) leaves.", "r²SCAN": 4.67}, {"member": "H from atom 83, with 1 bond to Si", "r²SCAN": 4.06}, {"member": "Si from atom 72, with 4 bonds to Cl, H and Si", "note": "SiHCl₂ leaves. Its own record lists doubts.", "r²SCAN": 4.92}, {"member": "SiHCl from atom 48, with 2 bonds to Si", "r²SCAN": 6.94}, {"member": "SiHCl₂ from atom 72, with 1 bond to Si", "r²SCAN": 4.2}]}, {"quantity": "the frozen removal energy, in eV", "methods_and_checks": ["In VASP, on few k-points. The energy to take the kicked atoms far away with every atom frozen, theirs and the slab's, as single points on the r²SCAN structure. The slab and the free atoms are each neutral, and each the lowest that a few starting spins led to. The other methods start from r²SCAN's electronic states, and only rVV10 has long-range dispersion. Nothing relaxes, so it's more than a desorption energy. It can't be measured."], "members": [{"member": "Cl from atom 82, with 1 bond to Si", "r²SCAN": 4.5, "r²SCAN+rVV10": 4.59, "PBEsol": 4.78, "RPBE": 4.25, "HSE06": 4.51}, {"member": "H from atom 83, with 1 bond to Si", "r²SCAN": 3.72, "r²SCAN+rVV10": 3.73, "PBEsol": 3.7, "RPBE": 3.55, "HSE06": 3.7}, {"member": "Si from atom 72, with 4 bonds to Cl, H and Si", "note": "Its own record lists doubts.", "r²SCAN": 12.08, "r²SCAN+rVV10": 12.19, "PBEsol": 12.16, "RPBE": 11.2, "HSE06": 12.29}, {"member": "SiHCl from atom 48, with 2 bonds to Si", "r²SCAN": 4.62, "r²SCAN+rVV10": 4.89, "PBEsol": 4.51, "RPBE": 3.8, "HSE06": 4.54}, {"member": "SiHCl₂ from atom 72, with 1 bond to Si", "r²SCAN": 2.9, "r²SCAN+rVV10": 3.16, "PBEsol": 2.98, "RPBE": 2.44, "HSE06": 2.87}], "agreement": {"margin": 0.1, "all methods": {"on_each_member's_sign": {"agree": 5, "disagree": 0}, "on_each_pair's_order": {"agree": 9, "disagree": 1}}, "r²SCAN+rVV10 against r²SCAN": {"on_each_member's_sign": {"agree": 5, "disagree": 0}, "on_each_pair's_order": {"agree": 10, "disagree": 0}, "mean_difference": 0.148, "mean_absolute_difference_as_percent_of_the_mean_size": 2.7, "mean_absolute_difference_in_changes_between_members_as_percent_of_their_mean_size": 3.6}, "PBEsol against r²SCAN": {"on_each_member's_sign": {"agree": 5, "disagree": 0}, "on_each_pair's_order": {"agree": 9, "disagree": 1}, "mean_difference": 0.062, "mean_absolute_difference_as_percent_of_the_mean_size": 2.0, "mean_absolute_difference_in_changes_between_members_as_percent_of_their_mean_size": 4.6}, "RPBE against r²SCAN": {"on_each_member's_sign": {"agree": 5, "disagree": 0}, "on_each_pair's_order": {"agree": 9, "disagree": 1}, "mean_difference": -0.516, "mean_absolute_difference_as_percent_of_the_mean_size": 9.3, "mean_absolute_difference_in_changes_between_members_as_percent_of_their_mean_size": 10.3}, "HSE06 against r²SCAN": {"on_each_member's_sign": {"agree": 5, "disagree": 0}, "on_each_pair's_order": {"agree": 9, "disagree": 0, "too_close_to_tell": 1}, "mean_difference": 0.018, "mean_absolute_difference_as_percent_of_the_mean_size": 1.3, "mean_absolute_difference_in_changes_between_members_as_percent_of_their_mean_size": 3.2}}}]}